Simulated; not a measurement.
{"material": "amorphous SiO₂/largely crystalline HfO₂ with an oxide layer of 75% Ga and 25% C", "family": "dipole layers between amorphous silica and largely crystalline hafnia", "design": {"dopant": "C", "codopant": "Ga", "share": 75}, "added_cations_1e14_per_cm2": {"C": 1.81, "Ga": 5.44}, "method": "Learned potentials made this structure. NEP89 quenched the two films, and PET-MAD relaxed them, and then, with every mass set to 25 u, melted the middle of the stack at 5000 K, held it at 3200 K for 4.5 ps, cooled it to 1400 K in 9 ps and then to 100 K, and relaxed it. r²SCAN at 500 eV (PAW, Γ point, dipole correction) then relaxed it for up to 12 steps, towards 0.12 eV/Å. Atoms tagged 0 stayed where the potentials put them, and those tagged 2 moved as one body. The undoped stacks' and crystalline oxides' values were calculated beforehand in the DFT code, with the same PAW files. A threshold shift is the vacuum step of a blank, which is the same stack with a layer of HfO₂, less this stack's. In trials with C alone, no chain of bonds joined the silica to the hafnia in 12 of 16 cells. The shift of such a cell is that of two separate faces with the oxide between them, and not of a bonded gate stack. About half of the carbon was free CO₂.", "check_against_measurements": "This method missed its check: for six elements, differences between mean shifts were 0.32 V off, where 0.25 was allowed and predicting no change gives 0.44. That supports a large change's direction, and not its size. The other quantities are unchecked. No measured shift was compared for C. No measured shift was compared for Ga.", "limits": "There is no silicon channel, gate metal or fixed charge, and the layer was put at the interface by hand. The potentials have no explicit long-range electrostatics. PET-MAD's energies favour large dipoles more than r²SCAN's do, so it probably exaggerates differences between layers. The slab's free faces can set its gap. The melt's height is fixed by an assumed volume for each oxide, which the added thickness mostly repeats.", "note": "This is one small glass. Its step scatters from glass to glass by 0.6 to 1.2 V, depending on the layer, so only the mean of many is a prediction. A state's shares are as the DFT code divides it among the atoms, and another division would give other shares.", "zero_of_the_shifts": "The blank only adds HfO₂ to HfO₂, which should shift nothing, yet its vacuum step lies 0.26 ± 0.05 V from that of the stack with no layer, for an unknown cause. So the zero of these shifts is unsure by about that much, and those from the blank were mostly more negative than the measured ones.", "threshold_shift_of_all_cells_V": {"mean": 0.051, "standard_error": 0.082, "cells": 126, "mean_from_the_stack_with_no_layer": 0.314}, "r2SCAN": {"vacuum_step_hafnia_less_silica_eV": -0.944, "slab_gap_eV": 3.887, "highest_filled_state_shares": {"Si": 0.0, "O": 0.94, "Hf": 0.02, "Ga": 0.0, "C": 0.03}, "lowest_empty_state_shares": {"Si": 0.02, "O": 0.54, "Hf": 0.13, "Ga": 0.29, "C": 0.02}, "threshold_shift_V": -0.851, "largest_force_left_eV_per_angstrom": 0.119, "dopants": {"C": {"effective_coordination_number": 2.78, "oxygen_bond_angstrom": 1.275, "share_of_its_oxygens_on_Si": 0.0, "share_of_its_oxygens_on_Hf": 0.67}, "Ga": {"effective_coordination_number": 3.9, "oxygen_bond_angstrom": 1.866, "share_of_its_oxygens_on_Si": 0.0, "share_of_its_oxygens_on_Hf": 0.84}}, "Si_O_Si_bridges": 48, "oxygens_on_one_Si": 0, "O_O_bonds": 0}, "structure_from_the_learned_potentials": {"cell_angstrom": [10.5, 10.5, 29.0], "elements": "Si O O Si O O Si O O O O O O O O O O O Si Si O Si O O O O Si Si O O Si O O Si Si O Si O Si Si O O O O Si Si O O O O O O O Si Si O O O Si Si Si O O Si O O O Si O O O Si O O O O Hf O O O O Hf O O O O Hf O O O O O O Hf O Hf O O Hf O O O O Hf Hf Hf Hf Hf O Hf Hf Hf Hf O Hf Hf Hf O Hf O O O O Hf O Hf O O O O O O O O O O Hf O O Hf O Hf O O O Ga Ga O Ga Ga O O O Ga C O Ga O O O O O O O C", "tags": "001001101000110110010000100110111011001001111000011011011100100101110101111211211112112222121222212212221121211121221122111221112212122211222112111111111111111111111", "positions_angstrom": [[9.808, 4.388, 6.037], [6.827, 3.411, 7.83], [9.75, 6.666, 12.112], [0.954, 9.727, 6.484], [6.502, 7.398, 5.488], [4.887, 6.74, 9.921], [2.998, 4.512, 9.203], [2.878, 5.903, 8.392], [8.618, 7.6, 9.817], [0.759, 0.532, 5.498], [5.803, 4.938, 6.04], [9.678, 7.114, 7.492], [7.978, 4.836, 12.072], [4.353, 1.145, 11.625], [9.866, 4.404, 7.651], [3.028, 8.352, 9.232], [9.696, 1.258, 11.987], [4.779, 7.23, 7.325], [6.358, 0.833, 6.472], [8.682, 0.235, 11.212], [8.28, 4.0, 5.642], [10.03, 7.358, 5.929], [0.396, 3.266, 5.544], [7.738, 0.859, 7.371], [6.319, 4.492, 10.128], [0.888, 8.255, 5.803], [6.811, 3.658, 6.234], [9.69, 7.9, 11.029], [2.457, 9.895, 11.283], [4.859, 0.7, 7.188], [10.464, 4.037, 9.088], [3.08, 7.308, 11.685], [6.132, 2.994, 12.327], [3.263, 0.778, 7.622], [5.819, 3.39, 9.068], [3.286, 4.832, 10.781], [3.914, 7.117, 8.668], [10.159, 9.804, 7.506], [5.893, 1.616, 11.397], [6.037, 6.415, 6.683], [4.265, 3.652, 8.649], [10.428, 3.847, 12.244], [5.974, 1.974, 9.817], [1.571, 3.837, 8.995], [4.151, 6.144, 11.258], [0.844, 1.93, 6.349], [7.196, 6.24, 7.842], [6.655, 10.052, 5.491], [10.175, 5.834, 5.362], [1.736, 1.923, 11.343], [9.919, 5.209, 10.077], [2.39, 1.992, 6.912], [0.726, 8.097, 10.529], [2.923, 0.886, 10.859], [7.415, 8.677, 5.885], [9.102, 9.248, 11.709], [10.052, 2.72, 9.942], [3.143, 0.958, 9.242], [9.21, 0.554, 8.018], [8.287, 7.394, 8.26], [0.175, 2.416, 11.422], [6.299, 2.237, 5.627], [8.869, 8.301, 5.241], [2.308, 8.399, 10.707], [10.222, 1.77, 7.548], [8.5, 4.408, 15.028], [7.135, 0.594, 11.63], [6.446, 4.511, 11.73], [7.6, 8.695, 7.528], [8.934, 0.315, 9.599], [2.43, 9.941, 7.152], [9.528, 5.116, 11.664], [8.031, 7.949, 17.76], [8.213, 1.861, 14.986], [6.186, 5.354, 20.116], [6.264, 8.98, 23.748], [8.05, 6.033, 16.131], [10.289, 3.98, 16.967], [2.766, 8.983, 23.75], [9.685, 0.123, 20.158], [2.75, 5.902, 15.478], [6.301, 9.168, 18.24], [7.721, 0.273, 17.893], [4.51, 6.578, 21.745], [4.404, 2.67, 18.201], [5.823, 1.279, 15.629], [4.509, 2.58, 23.322], [9.762, 6.542, 23.707], [1.012, 9.302, 21.936], [2.762, 3.728, 23.759], [4.409, 3.328, 15.609], [6.26, 1.287, 23.692], [6.398, 2.585, 19.836], [2.763, 10.417, 22.216], [1.004, 1.332, 21.737], [6.264, 10.418, 22.22], [4.508, 1.327, 21.736], [10.054, 7.834, 19.25], [9.764, 10.422, 22.222], [9.764, 8.985, 23.754], [9.79, 5.484, 20.148], [4.513, 9.3, 21.931], [8.013, 1.331, 21.74], [4.514, 7.834, 23.326], [1.074, 6.515, 19.726], [8.046, 1.361, 19.597], [1.01, 2.58, 23.327], [6.066, 4.091, 18.493], [6.257, 3.729, 23.749], [9.961, 8.692, 17.364], [8.161, 6.704, 19.55], [6.548, 3.195, 15.31], [8.015, 7.834, 23.327], [4.565, 5.422, 17.984], [6.26, 5.168, 22.226], [2.761, 5.169, 22.232], [4.426, 6.738, 19.552], [10.015, 6.886, 16.234], [1.013, 7.836, 23.331], [9.76, 1.289, 23.697], [4.703, 0.092, 18.013], [2.591, 7.977, 19.595], [9.58, 2.498, 19.288], [9.762, 5.172, 22.233], [8.016, 6.58, 21.744], [0.674, 1.365, 19.565], [7.095, 3.044, 17.157], [6.269, 10.488, 20.045], [8.013, 4.054, 21.939], [8.016, 9.303, 21.934], [2.818, 5.478, 20.172], [2.763, 6.541, 23.703], [1.371, 3.079, 18.309], [2.758, 1.287, 23.687], [1.012, 4.055, 21.944], [6.266, 6.538, 23.697], [2.872, 9.472, 18.15], [0.705, 2.146, 15.166], [4.508, 4.051, 21.934], [8.01, 2.582, 23.326], [9.76, 3.731, 23.759], [4.714, 1.333, 19.628], [2.774, 0.412, 19.854], [1.008, 6.583, 21.749], [7.437, 7.479, 14.911], [7.576, 0.497, 16.027], [9.656, 2.993, 15.33], [1.245, 5.295, 17.947], [1.347, 6.508, 16.354], [0.866, 0.664, 16.157], [2.732, 0.435, 16.443], [6.384, 9.1, 13.796], [9.753, 10.143, 15.998], [4.212, 1.639, 16.52], [0.776, 4.036, 17.74], [4.5, 8.157, 17.963], [4.228, 5.116, 16.132], [5.328, 5.597, 12.263], [7.73, 5.424, 18.05], [6.742, 9.293, 16.009], [6.103, 5.238, 15.73], [1.518, 8.212, 17.11], [6.344, 7.81, 19.712], [0.784, 0.002, 18.056], [6.811, 8.618, 14.808]]}, "structure_after_r2SCAN": {"cell_angstrom": [10.5, 10.5, 29.0], "elements": "Si O O Si O O Si O O O O O O O O O O O Si Si O Si O O O O Si Si O O Si O O Si Si O Si O Si Si O O O O Si Si O O O O O O O Si Si O O O Si Si Si O O Si O O O Si O O O Si O O O O Hf O O O O Hf O O O O Hf O O O O O O Hf O Hf O O Hf O O O O Hf Hf Hf Hf Hf O Hf Hf Hf Hf O Hf Hf Hf O Hf O O O O Hf O Hf O O O O O O O O O O Hf O O Hf O Hf O O O Ga Ga O Ga Ga O O O Ga C O Ga O O O O O O O C", "tags": "001001101000110110010000100110111011001001111000011011011100100101110101111211211112112222121222212212221121211121221122111221112212122211222112111111111111111111111", "positions_angstrom": [[9.808, 4.388, 6.037], [6.827, 3.411, 7.83], [9.757, 6.649, 12.104], [0.954, 9.727, 6.484], [6.502, 7.398, 5.488], [4.88, 6.705, 9.917], [2.993, 4.509, 9.196], [2.878, 5.903, 8.392], [8.622, 7.593, 9.816], [0.759, 0.532, 5.498], [5.803, 4.938, 6.04], [9.678, 7.114, 7.492], [7.998, 4.797, 12.009], [4.34, 1.136, 11.607], [9.866, 4.404, 7.651], [3.04, 8.354, 9.24], [9.658, 1.286, 11.958], [4.779, 7.23, 7.325], [6.358, 0.833, 6.472], [8.68, 0.215, 11.204], [8.28, 4.0, 5.642], [10.03, 7.358, 5.929], [0.396, 3.266, 5.544], [7.738, 0.859, 7.371], [6.307, 4.441, 10.141], [0.888, 8.255, 5.803], [6.811, 3.658, 6.234], [9.694, 7.887, 11.028], [2.453, 9.877, 11.291], [4.859, 0.7, 7.188], [10.478, 4.034, 9.076], [3.085, 7.291, 11.684], [6.161, 2.918, 12.31], [3.263, 0.778, 7.622], [5.812, 3.372, 9.057], [3.266, 4.821, 10.774], [3.914, 7.117, 8.668], [10.159, 9.804, 7.506], [5.883, 1.551, 11.338], [6.037, 6.415, 6.683], [4.265, 3.652, 8.649], [10.466, 3.847, 12.218], [5.964, 1.94, 9.777], [1.579, 3.816, 8.969], [4.148, 6.118, 11.261], [0.844, 1.93, 6.349], [7.196, 6.24, 7.842], [6.655, 10.052, 5.491], [10.175, 5.834, 5.362], [1.722, 1.9, 11.312], [9.956, 5.214, 10.062], [2.39, 1.992, 6.912], [0.732, 8.075, 10.525], [2.908, 0.862, 10.849], [7.415, 8.677, 5.885], [9.132, 9.246, 11.704], [10.044, 2.722, 9.925], [3.143, 0.94, 9.239], [9.21, 0.554, 8.018], [8.287, 7.394, 8.26], [0.174, 2.415, 11.4], [6.299, 2.237, 5.627], [8.869, 8.301, 5.241], [2.311, 8.381, 10.711], [10.222, 1.77, 7.548], [8.328, 3.651, 14.554], [7.115, 0.534, 11.588], [6.455, 4.483, 11.737], [7.6, 8.695, 7.528], [8.936, 0.308, 9.594], [2.43, 9.941, 7.152], [9.55, 5.103, 11.642], [7.887, 7.141, 17.052], [8.045, 1.087, 14.448], [5.974, 4.544, 19.507], [6.111, 8.17, 23.116], [7.879, 5.34, 15.582], [10.093, 3.21, 16.483], [2.613, 8.172, 23.118], [9.526, -0.674, 19.52], [2.62, 5.208, 14.825], [6.157, 8.358, 17.607], [7.613, -0.54, 17.229], [4.357, 5.767, 21.114], [4.217, 1.89, 17.603], [5.571, 0.596, 14.93], [4.356, 1.769, 22.69], [9.609, 5.731, 23.075], [0.859, 8.492, 21.305], [2.609, 2.918, 23.127], [4.26, 2.653, 15.018], [6.107, 0.476, 23.061], [6.238, 1.774, 19.22], [2.61, 9.607, 21.584], [0.852, 0.521, 21.105], [6.111, 9.607, 21.588], [4.355, 0.516, 21.104], [9.884, 7.052, 18.612], [9.61, 9.611, 21.591], [9.611, 8.174, 23.122], [9.663, 4.696, 19.514], [4.36, 8.49, 21.299], [7.86, 0.52, 21.108], [4.361, 7.023, 22.694], [0.942, 5.765, 19.097], [7.895, 0.564, 18.967], [0.857, 1.769, 22.695], [5.884, 3.293, 17.895], [6.104, 2.918, 23.117], [9.832, 7.948, 16.697], [8.065, 5.921, 18.923], [6.394, 2.523, 14.696], [7.862, 7.023, 22.695], [4.408, 4.654, 17.365], [6.108, 4.358, 21.594], [2.608, 4.358, 21.6], [4.283, 5.947, 18.945], [9.871, 6.118, 15.589], [0.86, 7.025, 22.7], [9.607, 0.478, 23.065], [4.582, -0.689, 17.37], [2.46, 7.212, 18.994], [9.42, 1.702, 18.682], [9.609, 4.361, 21.601], [7.863, 5.769, 21.112], [0.52, 0.575, 18.948], [6.9, 2.241, 16.572], [6.134, 9.673, 19.401], [7.86, 3.243, 21.308], [7.863, 8.492, 21.302], [2.661, 4.695, 19.541], [2.61, 5.73, 23.071], [1.226, 2.334, 17.77], [2.605, 0.476, 23.056], [0.858, 3.244, 21.313], [6.112, 5.727, 23.065], [2.733, 8.698, 17.533], [0.556, 1.469, 14.668], [4.355, 3.24, 21.302], [7.858, 1.772, 22.694], [9.607, 2.92, 23.127], [4.569, 0.525, 18.998], [2.635, -0.392, 19.226], [0.855, 5.772, 21.117], [7.27, 6.752, 14.278], [7.189, -0.179, 15.433], [9.46, 2.22, 14.892], [1.128, 4.537, 17.312], [1.193, 5.743, 15.708], [0.782, -0.11, 15.491], [2.611, -0.3, 15.826], [6.352, 8.416, 13.104], [9.844, 9.268, 15.242], [4.015, 0.957, 15.901], [0.626, 3.279, 17.188], [4.358, 7.371, 17.355], [4.078, 4.432, 15.524], [5.308, 5.529, 12.257], [7.559, 4.64, 17.463], [6.523, 8.56, 15.344], [5.958, 4.542, 15.126], [1.382, 7.408, 16.536], [6.239, 7.002, 19.066], [0.653, -0.772, 17.441], [6.689, 7.901, 14.143]]}, "run_times": ["melt and quench of 2 cells with the learned potential PET-MAD, 64 runs (165 atoms): 2,053 to 5,381 s each on 4 vCPUs (AMD EPYC, Intel Xeon).", "r²SCAN relaxation, 126 runs (165 atoms): 139 to 1,157 s each on 16 vCPUs (AMD EPYC, Intel Xeon).", "HSE06 single point, 4 runs (165 atoms): 400 to 751 s each on 16 vCPUs (AMD EPYC, Intel Xeon)."]}